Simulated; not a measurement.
{"formula": "BaSrMnTe3", "space_group": "Cmcm", "property": "infrared spectrum", "method": {"name": "r²SCAN+rVV10, from the harmonic vibrations at Γ and the Born charges, with those charges from Berry phases, and with the electronic permittivity in PBEsol+U (U = 3.9 eV on Mn)", "program": "dft", "known_error": "In our tests of r²SCAN on 200 measured infrared and Raman lines of 41 crystals, half of the frequencies were within 1.6% and nine in ten within 7%, soft ones worst, but no intensity was compared with a measurement; none of those tests was on a magnet."}, "notes": ["By symmetry, the optical modes are 5Ag + 4B1g + B2g + 5B3g, seen in Raman spectra alone; 6B1u + 6B2u + 4B3u, seen in infrared spectra alone; and 2Au, seen in neither.", "Only a few kinds of bond are examined in naming a mode's motion, so it may also stretch others.", "The magnetic order has less symmetry than the atoms, and the modes are averaged over its domains, so any splitting that it causes is left out.", "The lines are at their harmonic, transverse frequencies. Stability away from Γ wasn't calculated. Intensities are areas, averaged over directions and for a mole of the formula as it's written. A relative one has the largest as 100, and is null where symmetry forbids the line. Brackets give the direction of the field that is absorbed. Only the main shares of the kinetic energy are given.", "The values leave out spin–orbit coupling.", "The remaining notes are on the crystal's structure and ground state.", "Without a U, the gap in r²SCAN+rVV10 of a compound with moments on an open d shell can be several times too narrow.", "With spin–orbit coupling a gap in r²SCAN+rVV10 is usually too narrow, so it needn't be nearer the real one than the gap without.", "r²SCAN+rVV10 can choose the wrong magnetic order, or give one to a crystal that really has none."], "caution": "Some of these results are doubtful; see the notes after them.", "values": {"infrared_active_lines": 16, "strongest_line_cm-1": 122, "its_intensity_km_per_mol": 163, "total_intensity_km_per_mol": 794, "highest_polar_longitudinal_frequency_cm-1": 203, "lines": [{"frequency_cm-1": 26, "symmetry": "B1u (∥ c)", "relative_intensity": 4, "raman_active": false, "kinetic_energy": "Te 49%, Ba 27%, Sr 21%"}, {"frequency_cm-1": 33, "symmetry": "B3g", "relative_intensity": null, "raman_active": true, "kinetic_energy": "Ba 52%, Te 43%"}, {"frequency_cm-1": 44, "symmetry": "B1g", "relative_intensity": null, "raman_active": true, "kinetic_energy": "Te 52%, Ba 36%"}, {"frequency_cm-1": 46, "symmetry": "Ag", "relative_intensity": null, "raman_active": true, "kinetic_energy": "Te 53%, Ba 32%"}, {"frequency_cm-1": 53, "symmetry": "Au", "relative_intensity": null, "raman_active": false, "kinetic_energy": "Te 69%, Sr 31%"}, {"frequency_cm-1": 70, "symmetry": "B3g", "relative_intensity": null, "raman_active": true, "kinetic_energy": "Te 54%, Ba 24%, Mn 21%"}, {"frequency_cm-1": 71, "symmetry": "B1u (∥ c)", "relative_intensity": 12, "raman_active": false, "kinetic_energy": "Te 66%"}, {"frequency_cm-1": 72, "symmetry": "B3u (∥ a)", "relative_intensity": 0, "raman_active": false, "kinetic_energy": "Te 70%"}, {"frequency_cm-1": 75, "symmetry": "B2u (∥ b)", "relative_intensity": 9, "raman_active": false, "kinetic_energy": "Te 67%, Sr 17%"}, {"frequency_cm-1": 78, "symmetry": "B1g", "relative_intensity": null, "raman_active": true, "kinetic_energy": "Te 60%, Ba 25%"}, {"frequency_cm-1": 79, "symmetry": "B1u (∥ c)", "relative_intensity": 11, "raman_active": false, "kinetic_energy": "Ba 43%, Te 41%, Sr 16%"}, {"frequency_cm-1": 84, "symmetry": "B3u (∥ a)", "relative_intensity": 22, "raman_active": false, "kinetic_energy": "Ba 74%"}, {"frequency_cm-1": 85, "symmetry": "B2g", "relative_intensity": null, "raman_active": true, "kinetic_energy": "Te 100%"}, {"frequency_cm-1": 85, "symmetry": "Ag", "relative_intensity": null, "raman_active": true, "kinetic_energy": "Ba 53%, Te 42%"}, {"frequency_cm-1": 89, "symmetry": "B2u (∥ b)", "relative_intensity": 43, "raman_active": false, "kinetic_energy": "Ba 65%, Te 28%"}, {"frequency_cm-1": 96, "symmetry": "B1g", "relative_intensity": null, "raman_active": true, "kinetic_energy": "Te 61%, Ba 39%"}, {"frequency_cm-1": 98, "symmetry": "B3g", "relative_intensity": null, "raman_active": true, "kinetic_energy": "Te 88%"}, {"frequency_cm-1": 107, "symmetry": "B2u (∥ b)", "relative_intensity": 8, "raman_active": false, "kinetic_energy": "Te 72%, Sr 16%"}, {"frequency_cm-1": 107, "symmetry": "Ag", "relative_intensity": null, "raman_active": true, "kinetic_energy": "Te 90%"}, {"frequency_cm-1": 112, "symmetry": "B3g", "relative_intensity": null, "raman_active": true, "kinetic_energy": "Te 90%"}, {"frequency_cm-1": 112, "symmetry": "Ag", "relative_intensity": null, "raman_active": true, "kinetic_energy": "Te 94%"}, {"frequency_cm-1": 121, "symmetry": "Au", "relative_intensity": null, "raman_active": false, "kinetic_energy": "Sr 69%, Te 31%"}, {"frequency_cm-1": 122, "symmetry": "B3u (∥ a)", "relative_intensity": 100, "raman_active": false, "kinetic_energy": "Sr 62%, Te 34%"}, {"frequency_cm-1": 124, "symmetry": "B2u (∥ b)", "relative_intensity": 24, "raman_active": false, "kinetic_energy": "Sr 62%, Te 35%"}, {"frequency_cm-1": 125, "symmetry": "B1u (∥ c)", "relative_intensity": 39, "raman_active": false, "kinetic_energy": "Sr 67%, Te 30%"}, {"frequency_cm-1": 149, "symmetry": "B2u (∥ b)", "relative_intensity": 20, "raman_active": false, "kinetic_energy": "Sr 79%, Te 19%"}, {"frequency_cm-1": 149, "symmetry": "B1u (∥ c)", "relative_intensity": 69, "raman_active": false, "kinetic_energy": "Sr 63%, Te 36%"}, {"frequency_cm-1": 154, "symmetry": "B1g", "relative_intensity": null, "raman_active": true, "kinetic_energy": "Mn 72%, Te 28%", "motion": "stretches Mn–Te"}, {"frequency_cm-1": 155, "symmetry": "B3u (∥ a)", "relative_intensity": 65, "raman_active": false, "kinetic_energy": "Mn 72%, Te 27%", "motion": "stretches Mn–Te"}, {"frequency_cm-1": 188, "symmetry": "Ag", "relative_intensity": null, "raman_active": true, "kinetic_energy": "Mn 77%, Te 22%", "motion": "stretches Mn–Te"}, {"frequency_cm-1": 194, "symmetry": "B1u (∥ c)", "relative_intensity": 31, "raman_active": false, "kinetic_energy": "Mn 74%, Te 20%", "motion": "stretches Mn–Te"}, {"frequency_cm-1": 197, "symmetry": "B2u (∥ b)", "relative_intensity": 29, "raman_active": false, "kinetic_energy": "Mn 72%, Te 21%", "motion": "stretches Mn–Te"}, {"frequency_cm-1": 200, "symmetry": "B3g", "relative_intensity": null, "raman_active": true, "kinetic_energy": "Mn 74%, Te 24%", "motion": "stretches Mn–Te"}]}, "structure": {"cell": {"a": 4.623, "b": 15.006, "c": 12.303}, "sites": [["Ba", "4c", 0, 0.2497, 0.25], ["Sr", "4a", 0, 0, 0], ["Mn", "4c", 0, 0.5342, 0.25], ["Te", "4c", 0, 0.9283, 0.25], ["Te", "8f", 0, 0.3557, 0.5755]], "relaxed_in": "r²SCAN+rVV10", "starting_structure": "a calculated one from the Open Quantum Materials Database"}, "ground_state": {"method": "r²SCAN+rVV10", "program": "dft", "energy_above_hull_meV_per_atom": 28, "magnetic_order": "antiferromagnetic"}, "notes_on_the_results": {"notes": ["Those differ slightly, which adds to the error of any difference between the runs, and can by itself fail a check.", "HSE06 gave no electronic permittivity. The response to a field didn't converge with the k-points of our usual mesh, and no finer one was run. So PBEsol stood in for HSE06, with a U of 3.9 eV on Mn. In our tests PBEsol+U's value was 8 to 34% above HSE06's in seven magnets, and 81% in one with a narrow gap, so it doesn't compare well with another crystal's in HSE06.", "The Born charges, as means over directions and each element's atoms, are 2.76 for Ba, 2.17 for Sr, 1.56 for Mn and −2.16 for Te. A line's dipole needn't follow from the mean Born charges, since their principal values run from 1.43 to 2.79 for Sr, from 1.25 to 1.82 for Mn and from −2.85 to −1.76 for Te.", "The remaining notes are on the crystal's structure and ground state.", "The ground state's band edges weren't searched for again with spin–orbit coupling, so its gap with that may be too wide."]}, "run_times": {"this_property": ["r²SCAN+rVV10 finite-difference Γ-point phonons with their ground state (24 atoms, 20 k-points, spin-polarised): 13 min on 16 vCPUs (Intel Xeon).", "r²SCAN+rVV10 single point with Berry-phase polarisation, 22 runs (24 atoms, 48 k-points, spin-polarised): 32 s to 2.8 min each on 16 vCPUs, summing to 43 min.", "HSE06 single point (24 atoms, 6 k-points, spin-polarised): 86 s on 16 vCPUs (Intel Xeon).", "HSE06 DFPT permittivity and Born charges with their ground state (24 atoms, 6 k-points, spin-polarised): 65 min on 32 vCPUs (Intel Xeon).", "PBEsol+U single point (24 atoms, 12 k-points, spin-polarised): 28 s on 4 vCPUs (AMD EPYC).", "PBEsol+U single point (24 atoms, 48 k-points, spin-polarised): 40 s on 16 vCPUs (Intel Xeon).", "PBEsol+U single point with band energies, 2 runs (24 atoms, 48 k-points, spin-polarised): 65 s (bands at 63 k-points) and 89 s (bands at 26 k-points) on 16 vCPUs.", "PBEsol+U DFPT permittivity and Born charges with their ground state (24 atoms, 6 k-points, spin-polarised): 10 min on 16 vCPUs (Intel Xeon).", "PBEsol+U DFPT permittivity and Born charges with their ground state (24 atoms, 20 k-points, further k-points of its own for the field's response, spin-polarised): 7.6 min on 16 vCPUs (Intel Xeon).", "Together these used 56 vCPU-hours."]}}